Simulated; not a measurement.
{"formula": "Na4Pt3", "space_group": "P6/mmm", "property": "Bader charges", "method": {"name": "r²SCAN, with Bader's analysis of the density", "program": "our DFT code", "known_error": "In our tests on over 100 crystals, our DFT code's and VASP's mean charges of an element differed by 0.01 e in the median, and by about 0.3 e at most, in perchlorates, where our DFT code's match a calculation with all the electrons."}, "notes": ["A Bader charge is not an oxidation state: in a salt it's usually smaller, and in an alloy it also counts how the atoms share the space.", "Our own script averages the atoms' charges, and gives any maximum of the density on a bond between two like atoms of a non-metal or metalloid to those atoms.", "Electrons between the atoms, as in an electride, count as an atom's unless the density has a maximum there.", "The values leave out spin–orbit coupling."], "values": {"mean_charges_e": {"Na": 0.76, "Pt": -1.01}, "mean_basin_volumes_Å3": {"Na": 10.2, "Pt": 31.1}}, "structure": {"cell": {"a": 5.426, "c": 5.257}, "sites": [["Na", "2c", "1/3", "2/3", 0], ["Na", "2e", 0, 0, 0.2669], ["Pt", "3g", 0.5, 0, 0.5]], "relaxed_in": "r²SCAN", "starting_structure": "a calculated one from the Alexandria database"}, "ground_state": {"method": "r²SCAN", "program": "our DFT code", "energy_above_hull_meV_per_atom": 18, "magnetic_order": "none"}, "notes_on_the_results": {"notes": ["The remaining notes are on the crystal's structure and ground state.", "Spin–orbit coupling takes the ground state's density of states at the Fermi level from 0.28 to 0.34 per eV per atom."]}, "run_times": {"this_property": ["Our DFT code, r²SCAN single point with Bader charges (7 atoms, 810 k-points): 14 s on 4 vCPUs (Intel Xeon)."]}}